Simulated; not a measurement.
{"formula": "Y2O3", "space_group": "Ia-3", "property": "a dopant's or impurity's charge states, levels and formation energy", "of": {"defect": "interstitial Li"}, "series": ["Guests between the atoms in Y2O3 (Ia-3)", "Li between the atoms in different crystals"], "results": {"r²SCAN": {"method": {"name": "r²SCAN supercell at one k-point, searched from several starting structures in PBEsol, corrected for its size, and set against HSE06's band edges, with the energies of the states that are stable or nearly so from a larger supercell of 160 atoms", "program": "VASP 6.6.1 for the supercells and the alignment of the band edges, and our DFT code for the host's permittivities, gap in HSE06 and competing phases, with our own scripts for the search, the relaxations and the size correction", "known_error": "As it's run here, against 10 measured levels of interstitials (all in Si or Ge), this method was 0.08 eV off on average, or 7% of the gap (18% at worst), where guessing mid-gap is 27% off. Any that it didn't find in the gap (2) count as at its edge. That passed our mark. The tests of the method as it's run here weren't blind: the calculation, and our rules for which values count, were refined after results on those cases had been seen, though nothing was fitted to them. Formation energies were checked only for 8 interstitial 3d metals in Si, and were 0.43 eV (16%) from measured ones on average, and mostly too low.", "formation_energies": "They are VASP's, all lowered by 0.01 eV, which is our DFT code's difference from it on single points at a charge of +1, each with its own elements. That is because VASP's PAW files here are lighter."}, "values": {"host_band_gap_in_HSE06_eV": 5.65, "stable_charges": null, "transition_levels": [{"charges": "+1/0", "above_valence_band_eV": null, "below_conduction_band_eV": null}], "formation_energy_with_fermi_level_at_valence_band_top_eV": {"+1": -3.75, "0": null}, "formation_energy_with_fermi_level_in_mid_gap_eV": -0.92, "growth_for_these_energies": {"favours_the_defect": "most", "chemical_potentials_from_elements_at_0_K_eV": {"Li": 0.0}, "in_equilibrium_with": ["elemental Li"]}}, "bader_charges": {"method": "Bader's partition of r²SCAN's density in our DFT code, on VASP's structures and spins, in units of e. They are usually much smaller than formal charges.", "doubt": "For this defect, or for many in silicon, our DFT code warned of the partition, or left some electrons in basins without a nucleus. So all these charges may be far off.", "by_the_cell's_charge": {"+1": {"guest": 0.86, "nearest_neighbours": [{"element": "O", "count": 4, "mean_charge": -1.51, "in_the_perfect_crystal": -1.47}]}, "−1": {"guest": 0.86, "nearest_neighbours": [{"element": "O", "count": 3, "mean_charge": -1.52, "in_the_perfect_crystal": -1.47}]}}}, "second_code": {"method": "Our DFT code repeated the stable states in r²SCAN as single points on VASP's structures and spins, with its own PAW files and its own energies of the elements. It then searched each for a lower electronic state, with the spin free and the atoms held. The structures, the band edges, any change in a larger supercell and any hydrogen-like estimate are taken from the first calculation, so those aren't checked.", "formation_energy_from_the_elements_in_mid_gap": {"VASP_eV": -0.91, "dft_eV": -0.92, "difference_as_percent": -1.3}, "search_by_charge": {"+1": "It found no state more than 0.05 eV lower.", "−1": "It found no state more than 0.05 eV lower."}}}, "HSE06": {"method": {"name": "HSE06 supercell at one k-point, with the atoms relaxed from where r²SCAN left them after a search in PBEsol, and corrected for its size, with r²SCAN's changes of energy in a larger supercell of 160 atoms", "program": "Our DFT code, after the semilocal runs in VASP 6.6.1, with our own scripts for the search, the relaxations and the size correction", "known_error": "As it's run here, against 9 measured levels of interstitials (all in Si or Ge), this method was 0.13 eV off on average, or 12% of the gap (28% at worst), where guessing mid-gap is 26% off. Any that it didn't find in the gap (2) count as at its edge. That missed our pass mark, since it lacked over a fifth of the levels. It gave no value for 1 more. The tests of the method as it's run here weren't blind: the calculation, and our rules for which values count, were refined after results on those cases had been seen, though nothing was fitted to them."}, "values": {"host_band_gap_eV": 5.65, "stable_charges": null, "transition_levels": null}}, "DD-RSH-CAM": {"method": {"name": "DD-RSH-CAM supercell at one k-point, with the atoms relaxed from where r²SCAN left them after a search in PBEsol, and corrected for its size, with r²SCAN's changes of energy in a larger supercell of 160 atoms", "program": "Our DFT code, after the semilocal runs in VASP 6.6.1, with our own scripts for the search, the relaxations and the size correction", "known_error": "As it's run here, against 9 measured levels of interstitials (all in Si or Ge), this method was 0.23 eV off on average, or 20% of the gap (54% at worst), and mostly too high, where guessing mid-gap is 26% off. Any that it didn't find in the gap (2) count as at its edge. That missed our pass mark, since it lacked over a fifth of the levels. It gave no value for 1 more. The tests of the method as it's run here weren't blind: the calculation, and our rules for which values count, were refined after results on those cases had been seen, though nothing was fitted to them."}, "values": {"host_band_gap_eV": 7.08, "stable_charges": null, "transition_levels": null}}}, "agreement": "No functional gave this defect settled charges or levels, so there are none to compare.", "formation_energy_from_the_elements_in_mid_gap": {"about": "The guest comes from its element at 0 K, and any atom that it replaces returns to its own, so no compound limits their chemical potentials. The Fermi level is in the middle of HSE06's gap, and each method has its own lowest charge there. The elements have r²SCAN's structures and magnetic orders in each method, but for weak moments and moves worth under 0.05 eV, and any change that r²SCAN found in a larger supercell is added in each. Unless it's noted otherwise, the r²SCAN and rev-vdW-DF2 values are VASP's, shifted by our DFT code's difference from it on single points in r²SCAN. The HSE06 value comes from the same code and supercells as its levels, with no dispersion forces. The rev-vdW-DF2 value comes from single points in VASP on r²SCAN's structures and spins, at each charge within 0.5 eV of the lowest in r²SCAN. HSE06's and rev-vdW-DF2's formation energies haven't been checked against measurements.", "r²SCAN": {"program": "VASP, shifted towards our DFT code", "charge": 1, "energy_eV": -0.92}, "HSE06": {"no_value": "It isn't settled in this method."}, "rev-vdW-DF2": {"program": "VASP, shifted towards our DFT code", "charge": 1, "energy_eV": -0.83}, "agreement": {"on_the_sign": "they agree", "spread_eV": 0.09, "spread_as_percent_of_the_mean_size": 10}}, "explaining_quantities": {"about": "These are for the first supercell, and the charges that came out stable, except those whose energy is only an estimate. Each functional relaxes from the last one's structure, and stops once it's predicted to gain under 8 meV more (16 in r²SCAN, after its first step), so distances may be a few hundredths of an Å off its own minimum, or still the last one's. One k-point can split bonds that should be equal, by as much as 6% for a soft centre in a narrow gap, and so a splitting of that size doesn't show a real distortion. A guest's move off its site may be false too. Orbitals are Kohn–Sham ones at the supercell's one k-point, which misses the band edges, and count from that functional's own valence-band top with no correction for the cell's charge, so they aren't transition levels. The nearest atoms needn't all be bonded.", "host_band_edges_on_r²SCAN's_structure_with_the_mean_potentials_aligned": {"r²SCAN": {"valence_band_top_eV": 0.0, "conduction_band_bottom_eV": 4.67}, "HSE06": {"valence_band_top_eV": -0.74, "conduction_band_bottom_eV": 4.92}}, "host_static_permittivity_in_r²SCAN_principal_values": [12.8, 12.8, 12.8], "r²SCAN": {"moments_and_shares": "within VASP's atomic spheres", "by_charge": {"+1": {"is_settled": false, "no_atom_moved_in_this_functional": true, "nearest_atoms_Å": {"O": [1.84, 1.85, 2.16, 2.18]}, "largest_move_of_a_host_atom_Å": 0.19, "the_cell's_moment_μB": 0, "highest_filled_orbital": {"eV": -0.07, "percent_on_the_guest": 0}, "lowest_empty_orbital": {"eV": 4.95, "percent_on_the_guest": 0}}, "-1": {"is_settled": false, "nearest_atoms_Å": {"O": [1.81, 1.85, 1.95, 2.27]}, "largest_move_of_a_host_atom_Å": 0.4, "the_cell's_moment_μB": 0, "highest_filled_orbital": {"eV": 4.17, "percent_on_the_guest": 0}, "lowest_empty_orbital": {"eV": 5.02, "percent_on_the_guest": 0}}}}, "HSE06": {"moments_and_shares": "Hirshfeld's and Voronoi's, in our DFT code", "by_charge": {"+1": {"is_settled": false, "nearest_atoms_Å": {"O": [1.84, 1.84, 2.16, 2.18]}, "largest_move_of_a_host_atom_Å": 0.19, "the_cell's_moment_μB": 0, "highest_filled_orbital": {"eV": -0.08, "percent_on_the_guest": 0}, "lowest_empty_orbital": {"eV": 5.97, "percent_on_the_guest": 1}}, "-1": {"is_settled": false, "nearest_atoms_Å": {"O": [1.81, 1.85, 1.94, 2.28]}, "largest_move_of_a_host_atom_Å": 0.41, "the_cell's_moment_μB": 0, "highest_filled_orbital": {"eV": 4.67, "percent_on_the_guest": 0}, "lowest_empty_orbital": {"eV": 6.02, "percent_on_the_guest": 0}}}}, "DD-RSH-CAM": {"moments_and_shares": "Hirshfeld's and Voronoi's, in our DFT code", "by_charge": {"+1": {"is_settled": false, "nearest_atoms_Å": {"O": [1.84, 1.85, 2.15, 2.17]}, "largest_move_of_a_host_atom_Å": 0.2, "the_cell's_moment_μB": 0, "highest_filled_orbital": {"eV": -0.08, "percent_on_the_guest": 0}, "lowest_empty_orbital": {"eV": 7.42, "percent_on_the_guest": 1}}, "-1": {"is_settled": false, "nearest_atoms_Å": {"O": [1.81, 1.84, 1.93, 2.28]}, "largest_move_of_a_host_atom_Å": 0.42, "the_cell's_moment_μB": 0, "highest_filled_orbital": {"eV": 5.28, "percent_on_the_guest": 0}, "lowest_empty_orbital": {"eV": 7.48, "percent_on_the_guest": 0}}}}}, "structure": {"host": {"relaxed_in": "r²SCAN", "relaxed_by": "our DFT code", "cell": {"a": 10.609}, "sites": [["Y", "8a", 0, 0, 0], ["Y", "24d", 0.2826, 0, 0.25], ["O", "48e", 0.0983, 0.1408, 0.6299]], "starting_structure": "a measured one from the Crystallography Open Database"}, "defect_in_r²SCAN": {"supercell_vectors_Å": [[0.0, 0.0, -10.609], [0.0, 10.609, 0.0], [10.609, 0.0, 0.0]], "the_16_nearest_atoms_from_the_guest_by_charge_Å": {"+1, not settled": [["O", 1.08, 1.01, 1.1], ["O", 1.08, -1.0, -1.12], ["O", -1.19, -1.36, 1.2], ["O", -1.19, 1.37, -1.21], ["Y", -2.66, 0.0, -0.01], ["O", -1.77, 1.4, 1.59], ["O", -1.77, -1.39, -1.61], ["Y", -0.29, 0.06, 2.75], ["Y", -0.28, -2.73, -0.37], ["Y", -0.28, 2.74, 0.35], ["Y", -0.29, -0.05, -2.76], ["Y", 2.81, 0.01, -0.01], ["O", 0.77, -3.82, 1.27], ["O", 0.77, 3.83, -1.28], ["O", 1.22, -1.35, 3.7], ["O", 1.22, 1.36, -3.71]], "-1, not settled": [["O", 1.07, 0.88, 1.18], ["O", 1.04, -1.09, -1.08], ["O", -1.11, 1.15, -1.12], ["O", -1.25, -1.43, 1.25], ["Y", -2.69, -0.06, 0.04], ["Y", -0.36, -0.15, -2.73], ["Y", 2.78, -0.09, 0.04], ["Y", -0.34, 0.0, 2.78], ["O", -1.82, 1.35, 1.66], ["Y", -0.34, -2.79, -0.32], ["O", -1.85, -1.47, -1.58], ["Y", -0.51, 2.79, 0.3], ["O", 0.81, 3.74, -1.23], ["O", 1.17, 1.27, -3.67], ["O", 3.51, 1.3, -1.59], ["O", 0.72, -3.87, 1.33]]}}}, "notes": {"on all the methods": ["Charges from +1 to −1 were calculated, in a supercell of 80 atoms whose images lie 10.6 Å apart. There, at one mean-value k-point, away from Γ, VASP relaxed 45 defect structures with PBEsol, and then, with r²SCAN, the best at each charge that the defect held. A relaxation stops, often at its first step in the second functional, once it is predicted to gain under 4 meV more in the first or 8 meV in the second (16 after its first step), and that gain is counted. One that runs out of steps may have up to 50 meV left. The size correction (after Kumagai and Oba) uses a static permittivity of 12.8. Of the structures in PBEsol, 36 began from random places, at charges of +1, 0 and −1. Where PBEsol left other forms near the best there, the lowest few were relaxed in r²SCAN too. That stage found no clearly lower state that is counted.", "At a charge of −1 the defect has more electrons than its kind usually holds. The extra electrons may be trapped on the host's atoms beside it, and no run shows whether they would be lower if trapped far away.", "Only its likeliest places and some random ones were calculated, so a lower one may have been missed.", "A guest that takes a host atom's site, and leaves that atom between the others, can count as this defect too, but the search often misses such forms. The values aren't compared with those of the two as separate defects, which may cost less.", "Only the nearest neighbours are listed, so longer bonds may be left out.", "Every value leaves out spin–orbit coupling, which in r²SCAN hardly changes the host's gap.", "The host was relaxed with its symmetry kept. On a coarser k-mesh that both codes took, VASP's gap with the supercell's PAW files differs from our DFT code's in HSE06 by −0.007 eV (−0.1%), and in DD-RSH-CAM by −0.018 eV (−0.3%).", "DD-RSH-CAM's share of exact exchange comes from the electronic permittivity in r²SCAN, and wasn't made self-consistent. Fitted to the screening in the random-phase approximation on r²SCAN's bands, its inverse range is 1.37 Å⁻¹.", "The search can still miss a lower structure. In 91 settled defects of a random sample, twelve further random starting structures at each charge that they held lowered the least energy at some Fermi level by over 0.1 eV in 11, in r²SCAN's first supercell. The median of those falls was 0.4 eV (17% of the gap), and the largest 1.9 eV. Counting unstable charges too, 27 of 424 states fell by over 0.1 eV. This record's values include no such further random structures.", "To scale any error here, 0.1 eV is 1.8% of this crystal's gap in HSE06. The tests and other runs of ours that the methods' notes cite mostly used earlier builds of the programs."], "on r²SCAN": ["Aligned by the mean electrostatic potential, HSE06's valence-band top lies 0.74 eV below r²SCAN's, and its conduction-band bottom 0.24 eV above r²SCAN's, whose gap is 4.67 eV with the supercell's settings. Unless it is said below, a deep level stays put while those edges move, so its depth changes by that edge's shift.", "With r²SCAN, VASP also relaxed the states that are stable or nearly so in a larger supercell, of 160 atoms whose images lie 15.0 Å apart, and corrected them likewise. That changed their energies by 0.00 eV at +1 and +0.01 eV at −1. The results include those changes, while the structures are the first cell's. Any other charge takes the change of the nearest one that was repeated. Counting from the valence-band top, the first cell alone gave (+1/−1) unsettled at 5.25 eV.", "The level (+1/0) isn't settled: at a charge of 0, the search for a trapped electron found, as its lowest, one that has at most a quarter of its orbital on any one atom, and whose depth this method can't give. Such a carrier can still be a small polaron that one atom shares with its neighbours. By r²SCAN or r²SCAN+rVV10, with the self-interaction taken out, most that we examined had over two thirds of their orbital on seven atoms.", "At a charge of +1, it has 4 O at 1.84 to 2.18 Å. At a charge of −1, it has 3 O at 1.81 to 1.95 Å.", "These further numbers aren't settled. A state at a charge of 0 isn't counted, since a carrier might trap itself more deeply. If it is counted, then by r²SCAN's own states, at +1, 0 and −1, (+1/0) lies 0.63 eV below the conduction-band bottom, and (0/−1) lies 0.18 eV below the conduction-band bottom. At a charge of 0 the search for a trapped electron found one that is bound by 0.77 eV, but only 25% of it lies on its leading atom. The distortion that traps the electron costs 1.26 eV, so that its light would peak at 3.63 eV.", "A charge more negative than 0 would be unusual for this defect, and isn't counted. Whether a charge more negative than 0 is stable isn't known, since that turns on an energy that this method can't give.", "These numbers aren't settled, and are only for information. The charges that came out stable are +1 and −1. With the Fermi level at the valence-band top, the formation energy came out at 1.86 eV or less at a charge of 0 and 6.76 eV at −1. A bound isn't a run's energy, but that of the next charge with a weakly bound carrier added. Counted from the valence-band top, the runs put the level (+1/−1) at 5.25 eV.", "With the Fermi level less than 3.75 eV above the valence-band top its energy is below zero, so it would form until it had pushed the Fermi level back.", "HSE06 often makes so wide a gap too narrow, by a few tenths of an eV or, in the widest, by over 2 eV, so levels may lie further from one edge or both than is given, and one just inside the true gap may be missed. The edges' error also passes into the formation energies of charged states, and of those with a shallow or localised carrier.", "The chemical potentials rest on energies at 0 K in r²SCAN, by our DFT code, of the elements, the host and any competing phases, each relaxed within its symmetry and searched for lower magnetic states in small cells. Those phases were picked from lists of known and predicted crystals by earlier calculations and learned potentials' estimates, so one may have been missed. Unmeasured cells that seem to be only the host with a little of the guest weren't counted."], "on HSE06": ["Our DFT code then relaxed the perfect cell and three of the defect's structures in HSE06, on the same lattice. The perfect cell's atoms hardly moved. The valence-band top and the gap of 5.65 eV are HSE06's by our DFT code for the crystal's own cell, whose atoms were relaxed likewise, but on a k-mesh and with its symmetry kept. That hardly changed the gap.", "The study in r²SCAN has these doubts. A charge more negative than 0 would be unusual for this defect, and isn't counted. Whether a charge more negative than 0 is stable isn't known, since that turns on an energy that this method can't give. The hybrid started only from its structures, so a level beside a charge of −1 isn't settled here either.", "At each structure's end our DFT code searched for a lower electronic state, with the net spin free. The atoms were held in that search, so it can miss a state that is lower only once they have moved. For the states that count it found none more than 0.03 eV lower.", "With r²SCAN, VASP also relaxed the states that are stable or nearly so in a larger supercell, of 160 atoms whose images lie 15.0 Å apart, and corrected them likewise. That changed their energies by 0.00 eV at +1 and +0.01 eV at −1. HSE06 wasn't run in that cell, and its energies at those charges are given the same changes. Any other charge takes the change of the nearest one that was repeated.", "As the Fermi level rises through the gap, the defect's charge seems to go from +1 to −1. (+1/−1) isn't settled: at a charge of 0, the search for a trapped electron found, as its lowest, one that has at most a quarter of its orbital on any one atom, and whose depth this method can't give. Such a carrier can still be a small polaron that one atom shares with its neighbours. By r²SCAN or r²SCAN+rVV10, with the self-interaction taken out, most that we examined had over two thirds of their orbital on seven atoms. Whatever that state's energy, the charges +1 and −1 cross 5.27 eV above the valence-band top and 0.38 eV below the conduction-band bottom, so the donor level is at least that deep. The charge of −1 may not be stable at all, since the state at a charge of 0 may lie lower.", "Counting from the valence-band top, the study from r²SCAN's energies, in the same gap, has (+1/−1) unsettled at 5.25 eV. Not all of that study's levels are settled.", "At a charge of +1, it has 4 O at 1.84 to 2.18 Å. At a charge of −1, it has 3 O at 1.81 to 1.94 Å.", "The defect's own relaxation in HSE06 gained 0.00 eV at +1 and 0.01 eV at −1.", "These further numbers aren't settled. A state at a charge of 0 isn't counted, since a carrier is held only weakly or loosely, and a distortion that wasn't calculated might trap it. If it is counted, then by HSE06's own states, at +1, 0 and −1, (+1/0) lies 0.59 eV below the conduction-band bottom, and (0/−1) lies 0.18 eV below the conduction-band bottom.", "HSE06 often makes so wide a gap too narrow, by a few tenths of an eV or, in the widest, by over 2 eV, so levels may lie further from one edge or both than is given, and one just inside the true gap may be missed."], "on DD-RSH-CAM": ["Our DFT code then relaxed the perfect cell and three of the defect's structures in DD-RSH-CAM, on the same lattice. The perfect cell's atoms moved by up to 0.01 Å, which gained 0.03 eV, and the defect's structures were given the same moves beforehand. The valence-band top and the gap of 7.08 eV are DD-RSH-CAM's by our DFT code for the crystal's own cell, whose atoms were relaxed likewise, but on a k-mesh and with its symmetry kept. That hardly changed the gap. DD-RSH-CAM's share of exact exchange falls from 100% at short range to 27% at long range, which is the inverse of the crystal's electronic permittivity, and is half way between at 0.3 Å.", "The study in r²SCAN has these doubts. A charge more negative than 0 would be unusual for this defect, and isn't counted. Whether a charge more negative than 0 is stable isn't known, since that turns on an energy that this method can't give. The hybrid started only from its structures, so a level beside a charge of −1 isn't settled here either.", "At each structure's end our DFT code searched for a lower electronic state, with the net spin free. The atoms were held in that search, so it can miss a state that is lower only once they have moved. For the states that count it found none more than 0.03 eV lower.", "With r²SCAN, VASP also relaxed the states that are stable or nearly so in a larger supercell, of 160 atoms whose images lie 15.0 Å apart, and corrected them likewise. That changed their energies by 0.00 eV at +1 and +0.01 eV at −1. DD-RSH-CAM wasn't run in that cell, and its energies at those charges are given the same changes. Any other charge takes the change of the nearest one that was repeated.", "As the Fermi level rises through the gap, the defect's charge seems to go from +1 to −1. (+1/−1) isn't settled: at a charge of 0, the search for a trapped electron found, as its lowest, one that has at most a quarter of its orbital on any one atom, and whose depth this method can't give. Such a carrier can still be a small polaron that one atom shares with its neighbours. By r²SCAN or r²SCAN+rVV10, with the self-interaction taken out, most that we examined had over two thirds of their orbital on seven atoms. Whatever that state's energy, the charges +1 and −1 cross 6.33 eV above the valence-band top and 0.75 eV below the conduction-band bottom, so the donor level is at least that deep. The charge of −1 may not be stable at all, since the state at a charge of 0 may lie lower.", "Counting from the valence-band top, the study from r²SCAN's energies, in HSE06's gap of 5.7 eV, has (+1/−1) unsettled at 5.25 eV. Not all of that study's levels are settled.", "At a charge of +1, it has 4 O at 1.84 to 2.17 Å. At a charge of −1, it has 3 O at 1.81 to 1.93 Å.", "The defect's own relaxation in DD-RSH-CAM gained 0.01 eV at +1 and 0.04 eV at −1.", "These further numbers aren't settled. A state at a charge of 0 isn't counted, since a carrier is held only weakly or loosely, and a distortion that wasn't calculated might trap it. If it is counted, then by DD-RSH-CAM's own states, at +1, 0 and −1, (+1/0) lies 0.97 eV below the conduction-band bottom, and (0/−1) lies 0.52 eV below the conduction-band bottom.", "In our tests on oxides of Zn, Cd or main-group metals, DD-RSH-CAM's gap was usually wider than the measured one, in nine of them by 0.7 eV on average. So this gap may be too wide, and levels may lie nearer one edge or both than is given."]}, "run_times": ["HSE06 single point, with a search for lower states, in our DFT code (80 atoms): 388 s on 8 vCPUs (AMD EPYC).", "HSE06 relaxation, with a search for lower states, in our DFT code (80 atoms): 232 s on 8 vCPUs (AMD EPYC).", "HSE06 band edges of the host in our DFT code (40 atoms): 54 s on 16 vCPUs (AMD EPYC).", "HSE06 relaxation of the host's own cell in our DFT code (40 atoms): 318 s on 8 vCPUs (Intel Xeon).", "HSE06 band edges of the host in our DFT code (40 atoms): 151 s on 8 vCPUs (Intel Xeon).", "HSE06 relaxation, with a search for lower states, in our DFT code, 3 runs (81 atoms): 16 to 32 s each on one H200.", "DD-RSH-CAM single point, with a search for lower states, in our DFT code (80 atoms): 528 s on 8 vCPUs (AMD EPYC).", "DD-RSH-CAM relaxation, with a search for lower states, in our DFT code (80 atoms): 414 s on 8 vCPUs (AMD EPYC).", "DD-RSH-CAM band edges of the host in our DFT code (40 atoms): 93 s on 16 vCPUs (AMD EPYC).", "DD-RSH-CAM relaxation of the host's own cell in our DFT code (40 atoms): 278 s on 8 vCPUs (AMD EPYC).", "DD-RSH-CAM band edges of the host in our DFT code (40 atoms): 675 s on 8 vCPUs (Intel Xeon).", "DD-RSH-CAM relaxation, with a search for lower states, in our DFT code, 3 runs (81 atoms): 25 to 59 s each on one H200.", "HSE06 single point of a reference in our DFT code (1 atoms): 10 s on 8 vCPUs (AMD EPYC).", "r²SCAN single point, with a search for lower states, in our DFT code, 3 runs (80 to 81 atoms): 50 to 347 s each on 8 vCPUs (AMD EPYC).", "r²SCAN single point of a reference in our DFT code (1 atoms): 3 s on 8 vCPUs (AMD EPYC)."]}